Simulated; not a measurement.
{"series": "Ta(CH3O)2* + H* → Ta(CH3O)* + CH3OH*, on the clean faces of conductors", "what_changes": "the face", "about": "These values are gathered from the members' own records, and the series may have further members that aren't given here. A pair of members is compared in the methods that have both. The methods disagree on it if two put it in opposite orders, each by more than any stated margin, and it's otherwise too close to tell if one is within that margin. Signs are counted likewise. A percentage is null where the mean size is within the margin. Agreement between methods doesn't show that they're right.", "quantities": [{"quantity": "the reaction's energy, in eV", "methods_and_checks": ["Plane-wave PAW DFT. rev-vdW-DF2 made the structures and vibrations, from starts that learned potentials proposed, and r²SCAN+rVV10, optB88-vdW and RPBE are single points on those structures. optB88-vdW is close kin to rev-vdW-DF2, so their agreement shows little, and RPBE has no dispersion, so it binds large fragments too weakly. A star marks what is adsorbed. Each fragment is alone in its cell on a clean face, where a film that grows is crowded and rough. Energies are electronic, with no zero-point energy unless they say so. Against 9 binding energies of H, O and small molecules on Ru, Rh and Ir, derived from measurements, the mean absolute error was 0.33 eV (29% of the mean size) in rev-vdW-DF2, 0.49 (43%) in r²SCAN+rVV10, 0.33 (29%) in optB88-vdW and 0.29 (25%) in RPBE. In rev-vdW-DF2, all of them were too strong. RPBE's error is mostly that of NH₃ and two alkanes, which it binds too weakly or not at all. In rev-vdW-DF2, 7 differences between them of over 0.2 eV (0.61 on average) were 25% off, and 100% had the right sign. So rev-vdW-DF2 missed our pass mark (0.2 eV and 25%, with differences under 50% off and 85% right in sign). Trends between faces are barely tested. No measured case had a halogen, a precursor or a large ligand, or was on Mo or a compound. In all 26 whole reactions that were checked against tabulated enthalpies (of metal halides, carbonyls and RuO₄), all four methods put the way from the gaseous precursor to the film too far uphill, by a mean 1.6 to 1.9 eV a molecule (47% to 57% of the mean size). Their spread doesn't show this error, and how it's shared among the steps is unknown."], "members": [{"member": "Al₃Ta(110)", "rev-vdW-DF2": 1.08, "r²SCAN+rVV10": 1.03, "optB88-vdW": 1.15, "RPBE": 0.66}, {"member": "TaSi₂(10-12)", "rev-vdW-DF2": 0.99, "r²SCAN+rVV10": 1.07, "optB88-vdW": 1.03, "RPBE": 0.76}, {"member": "ε-TaN(10-11)", "rev-vdW-DF2": 1.77, "r²SCAN+rVV10": 1.88, "optB88-vdW": 1.8, "RPBE": 1.55}], "agreement": {"margin": 0.05, "all methods but RPBE": {"on_each_member's_sign": {"agree": 3, "disagree": 0}, "on_each_pair's_order": {"agree": 2, "disagree": 0, "too_close_to_tell": 1}}, "all methods": {"on_each_member's_sign": {"agree": 3, "disagree": 0}, "on_each_pair's_order": {"agree": 2, "disagree": 1}}, "r²SCAN+rVV10 against rev-vdW-DF2": {"on_each_member's_sign": {"agree": 3, "disagree": 0}, "on_each_pair's_order": {"agree": 2, "disagree": 0, "too_close_to_tell": 1}, "mean_difference": 0.0467, "mean_absolute_difference_as_percent_of_the_mean_size": 6.2, "mean_absolute_difference_in_changes_between_members_as_percent_of_their_mean_size": 20.5}, "optB88-vdW against rev-vdW-DF2": {"on_each_member's_sign": {"agree": 3, "disagree": 0}, "on_each_pair's_order": {"agree": 3, "disagree": 0}, "mean_difference": 0.0467, "mean_absolute_difference_as_percent_of_the_mean_size": 3.6, "mean_absolute_difference_in_changes_between_members_as_percent_of_their_mean_size": 5.1}, "RPBE against rev-vdW-DF2": {"on_each_member's_sign": {"agree": 3, "disagree": 0}, "on_each_pair's_order": {"agree": 2, "disagree": 1}, "mean_difference": -0.29, "mean_absolute_difference_as_percent_of_the_mean_size": 22.7, "mean_absolute_difference_in_changes_between_members_as_percent_of_their_mean_size": 25.6}}}, {"quantity": "the barrier, as the rise from the reactants to the highest of them, the top and the products, in eV", "methods_and_checks": ["Plane-wave PAW DFT. rev-vdW-DF2 made the structures and vibrations, from starts that learned potentials proposed, and r²SCAN+rVV10, optB88-vdW and RPBE are single points on those structures. optB88-vdW is close kin to rev-vdW-DF2, so their agreement shows little, and RPBE has no dispersion, so it binds large fragments too weakly. A star marks what is adsorbed. Each fragment is alone in its cell on a clean face, where a film that grows is crowded and rough. Energies are electronic, with no zero-point energy unless they say so. Against 15 barriers of small molecules on Ru, Rh, Ir and NiAl, derived from measurements (three are those of functionals that match molecular beams, one of them RPBE), the mean absolute error was 0.41 eV (46% of the mean size) in rev-vdW-DF2, 0.50 (55%) in r²SCAN+rVV10, 0.35 (39%) in optB88-vdW and 0.16 (18%) in RPBE. On average rev-vdW-DF2 put the 7 from the gas 0.56 eV (77%) too low, the 5 splittings on the surface 0.29 eV (31%) too low and the 3 recombinations 0.28 eV (22%) too high. In rev-vdW-DF2, 29 differences between them of over 0.2 eV (0.87 on average) were 58% off, and 86% had the right sign. So rev-vdW-DF2 missed our pass mark (0.2 eV and 25%, with differences under 50% off and 85% right in sign). RPBE met it. Trends between faces are barely tested. No measured case had a halogen, a precursor or a large ligand, or was on Mo or a silicide. In all 26 whole reactions that were checked against tabulated enthalpies (of metal halides, carbonyls and RuO₄), all four methods put the way from the gaseous precursor to the film too far uphill, by a mean 1.6 to 1.9 eV a molecule (47% to 57% of the mean size). Their spread doesn't show this error, and how it's shared among the steps is unknown."], "members": [{"member": "Al₃Ta(110)", "rev-vdW-DF2": 1.47, "r²SCAN+rVV10": 1.59, "optB88-vdW": 1.53, "RPBE": 1.23}, {"member": "TaSi₂(10-12)", "r²SCAN+rVV10": 1.86, "optB88-vdW": 1.73, "RPBE": 1.67}, {"member": "ε-TaN(10-11)", "rev-vdW-DF2": 2.83, "r²SCAN+rVV10": 3.04, "optB88-vdW": 2.84, "RPBE": 2.37}]}]}